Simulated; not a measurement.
{"film": "amorphous Ga–Zn oxide (Ga:Zn = 1:2)", "defect": "an oxygen vacancy", "method": "Plane-wave PAW DFT in VASP 6.6.1, with the potentials In_d, Ga_d_GW, Zn, O and H, at 450 eV, in a periodic amorphous cell of about 72 metal atoms, made self-consistent at the one k-point (¼, ¼, ¼). Each run begins with a rough one in PBEsol, which in a charged cell gives a BRMIX warning, as it starts from neutral atoms. Every run is a single point at a structure that r²SCAN relaxed in our DFT code, in a cell that a learned potential had quenched. A defect's structure is a minimum from a search about one site. It needn't be the lowest there, nor its charge the stable one. The cell has one defect for about 100 O, and a uniform background cancels any charge. Its O are matched to the perfect film's by the least movement, which also names any vacant site, and a distance from the defect is from the nearest of that site and its H. r²SCAN and LAK are meta-GGAs, and HSE06 is a screened hybrid. A quadrupole coupling, as NMR sees it, is C_Q = eQV_zz/h, where V_zz is the largest principal value in size of the electric field gradient at the nucleus, with the atoms at rest and no spin. η is that tensor's asymmetry, from 0 to 1, and near 1 the sign of C_Q means little. Q is 2.85783 for ²H, −25.58 for ¹⁷O, 772 for ¹¹⁵In, 107 for ⁷¹Ga and 122 for ⁶⁷Zn, in mb (Pyykkö, Mol. Phys. 116, 1328, 2018), the last good to 8%. The cores are frozen, so their polarisation is left out. The atoms described are any H, any hydroxyl's O, the nearest metal to any H on metal and, where electrons are trapped, the nearby metal or pair of metals whose spheres gain most s electrons in r²SCAN. Beside an H, those must also match the metals that hold the electrons in our DFT code. If that leaves no O or no metal, the most changed one is added, which is that within 4 Å whose 1s level the defect moves most, up or down. In, Ga and Zn count as bonded to O within 2.65, 2.35 and 2.5 Å, and to H within 2.45, 2.2 and 2.25, and H to O within 1.3.", "film's_making": "The film is modelled by 7 cubic, periodic and stoichiometric cells of 156 atoms, with no surface and no hydrogen of their own. A learned potential cooled each from a melt, at 30 K/ps from 1,900 to 700 K, at no pressure. Most compositions were cooled more slowly, but those like this one then tend to crystallise. 1 more of this film's cells was dropped for beginning to crystallise. r²SCAN relaxed the cells to zero pressure, though a cube keeps a shear stress of about 1 GPa, and aged them: it put a vacancy (neutral, and +2) or a proton at each O, or a hydride beside each metal atom, relaxed, undid that and relaxed again, and kept any form that was over 0.04 eV lower with no O–O or metal–metal bond. A wider search can still find lower ones. A sputtered or ALD film isn't made so, and its structure may differ.", "known_errors": "Against PySCF's r²SCAN with all electrons in 11 small molecules, the gradients at In, Ga and Zn were on average 10 to 12% too small with the usual potentials, and 2 to 4% with semicore ones, which free the next s and p shells. With either they were about 4% too small at O, and 3% too large at H. In four cells of amorphous InGaZnO₄, semicore potentials raised In's by 10%, Ga's by 9% and Zn's by 4%. No value here is corrected for that. In five defects' cells with the usual potentials, a cutoff of 600 eV or four k-points moved an element's in r²SCAN by under 1% on average. No larger cell was tried, and no second code has repeated a film.", "lab_check": "Against seven measured couplings of Zn, Ga and O in crystalline oxides and hydroxides, r²SCAN's median miss was 20%, which misses our bar of 15%, LAK's 20% and HSE06's 18%. r²SCAN's were 20 to 26% too small at three Ga, 43% at the one Zn, and up to 17% too large at three O. With semicore potentials, which we tried afterwards, its median miss was 18%. We found none at In or H, or in a film.", "series": "Quadrupole couplings: oxygen vacancies in amorphous Ga–Zn oxide (Ga:Zn = 1:2)", "cell": {"name": "cell 7, site 140", "atoms_with_no_defect": "Ga24 Zn48 O84", "side_Å": 12.62, "film's_density_g/cm³": 5.14}, "charge": "+2", "metals_about_the_vacant_site_in_the_perfect_film": "GaZn2", "atoms_within_4_Å_of_the_defect_or_described_below,_by_their_numbers_in_this_cell,_xyz_in_Å": "the vacant site: 0.00 0.00 0.00; Zn 25: 1.11 -0.90 0.83; O 145: 1.82 -0.93 -0.96; Ga 9: -2.14 1.44 0.26; O 89: 0.01 -1.20 2.40; O 126: -1.74 -1.42 -1.57; O 82: -1.64 1.43 1.94; O 143: -0.05 0.55 -3.00; Zn 71: 1.87 0.50 -2.37; O 79: 1.77 2.27 1.23; Zn 24: 0.11 2.40 2.17; Ga 2: -0.62 -1.24 -3.02; O 105: -1.72 2.75 -0.85; O 115: 2.64 -0.56 2.09; O 140: 1.45 -3.03 0.64; O 113: -3.46 0.24 0.10; Zn 59: -0.23 -3.12 1.64; Zn 27: -1.52 1.85 -2.60; Ga 15: 1.57 -2.99 -1.19; O 112: 2.38 2.26 -1.68; Ga 1: -3.41 -0.65 -1.52; Zn 45: 1.31 -0.26 3.57; O 95: 0.38 -2.77 -2.62; Zn 62: 3.79 -0.64 -0.53; Zn 65: -1.62 -3.32 -1.41; Zn 28: 3.27 1.24 1.85; Ga 13: 2.16 3.33 -0.19", "nuclei": [{"nucleus": "¹⁷O of atom 105", "is": "the most changed O within 4 Å", "neighbours_(and_how_many_O_each_metal_has)": "Ga at 1.77 Å (3 O), Zn at 1.98 Å (4 O), Zn at 2.04 Å (4 O)", "from_the_defect_Å": 3.35, "in_the_perfect_film": "Ga at 1.85 Å (4 O), Zn at 1.93 Å (4 O), Zn at 1.94 Å (4 O)", "moved_from_there_Å": 0.32, "in_the_perfect_film_in_r²SCAN": {"C_Q_MHz": 5.27, "η": 0.42}, "C_Q_MHz": {"r²SCAN": 6.02, "LAK": 5.56, "HSE06": 6.24}, "η": {"r²SCAN": 0.26, "LAK": 0.29, "HSE06": 0.24}}, {"nucleus": "⁷¹Ga of atom 9", "is": "the most changed metal within 4 Å", "neighbours": "O at 1.76, 1.77 and 1.79 Å; nearest metal Zn at 2.84 Å", "from_the_defect_Å": 2.59, "in_the_perfect_film": "O at 1.82, 1.82, 1.85 and 1.86 Å; nearest metal Zn at 2.89 Å", "moved_from_there_Å": 0.8, "in_the_perfect_film_in_r²SCAN": {"C_Q_MHz": 8.9, "η": 0.58}, "C_Q_MHz": {"r²SCAN": 63.7, "LAK": 63.6, "HSE06": 66.5}, "η": {"r²SCAN": 0.2, "LAK": 0.19, "HSE06": 0.2}}], "other_atoms_within_4_Å": {"columns": "the atom (and its neighbours), its distance from the defect in Å, C_Q in MHz in the perfect film in r²SCAN, the same here in r²SCAN, LAK and HSE06, and η here in r²SCAN", "rows": ["Zn 25 (4 O) 1.65 -19.3 -28.4 -28.5 -30.4 0.81", "O 145 (GaZn3) 2.26 1.94 -1.21 -1.21 1.19 0.93", "O 89 (Zn4, was GaZn3) 2.68 -1.38 4.80 4.56 4.88 0.81", "O 126 (Ga2Zn) 2.74 5.07 3.21 2.87 3.40 0.84", "O 82 (GaZn2) 2.92 2.39 3.31 3.21 3.38 0.83", "O 143 (GaZn3) 3.06 -2.45 -2.33 -2.25 -2.42 0.90", "Zn 71 (4 O) 3.07 -14.4 17.9 18.5 18.2 0.14", "O 79 (GaZn2) 3.13 4.91 4.91 4.48 5.13 0.29", "Zn 24 (4 O) 3.24 27.1 23.8 24.2 24.3 0.37", "Ga 2 (4 O) 3.33 -17.5 18.3 18.3 19.1 0.61", "O 115 (Zn4) 3.41 -2.35 -2.35 -2.26 -2.41 0.67", "O 140 (GaZn3, was GaZn2) 3.42 -3.80 -3.38 -3.27 -3.52 1.00", "O 113 (Ga3) 3.47 5.73 5.88 5.41 6.09 0.29", "Zn 59 (4 O) 3.53 27.1 26.8 27.3 27.2 0.34", "Zn 27 (4 O) 3.54 15.4 14.0 14.3 14.4 0.12", "Ga 15 (5 O, was 4 O) 3.58 14.4 23.0 23.5 23.7 0.96", "O 112 (GaZn2) 3.69 4.98 4.77 4.41 4.95 0.65", "Ga 1 (4 O) 3.79 10.9 -9.1 -9.1 -9.8 0.59", "Zn 45 (4 O) 3.81 20.8 27.4 28.0 27.6 0.20", "O 95 (Ga2Zn2) 3.83 -3.98 -3.94 -3.75 -4.12 0.84", "Zn 62 (4 O) 3.88 -24.3 18.4 18.8 18.7 0.87", "Zn 65 (4 O) 3.95 41.0 48.0 48.8 48.5 0.17", "Zn 28 (4 O) 3.96 17.8 15.1 15.4 15.7 0.92", "Ga 13 (4 O) 3.98 -14.3 13.5 13.6 14.2 0.81"]}, "run_times": ["r²SCAN ground state, with core levels and field gradients, in VASP, 2 runs (155 to 156 atoms): 470 to 556 s each on 16 vCPUs (AMD EPYC).", "LAK ground state, with core levels and field gradients, in VASP (155 atoms): 498 s on 16 vCPUs (Intel Xeon).", "HSE06 ground state, with core levels and field gradients, in VASP (155 atoms): 2,437 s on 16 vCPUs (AMD EPYC)."]}